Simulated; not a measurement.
{"film": "amorphous In–Ga oxide (In:Ga = 2:1)", "defect": "one added H", "method": "Plane-wave PAW DFT in VASP 6.6.1, with the potentials In_d, Ga_d_GW, Zn, O and H, at 450 eV, in a periodic amorphous cell of about 72 metal atoms, made self-consistent at the one k-point (¼, ¼, ¼). Each run begins with a rough one in PBEsol, which in a charged cell gives a BRMIX warning, as it starts from neutral atoms. Every run is a single point at a structure that r²SCAN relaxed in our DFT code, in a cell that a learned potential had quenched. A defect's structure is a minimum from a search about one site. It needn't be the lowest there, nor its charge the stable one. The cell has one defect for about 100 O, and a uniform background cancels any charge. Its O are matched to the perfect film's by the least movement, which also names any vacant site, and a distance from the defect is from the nearest of that site and its H. r²SCAN and LAK are meta-GGAs, and HSE06 is a screened hybrid. A quadrupole coupling, as NMR sees it, is C_Q = eQV_zz/h, where V_zz is the largest principal value in size of the electric field gradient at the nucleus, with the atoms at rest and no spin. η is that tensor's asymmetry, from 0 to 1, and near 1 the sign of C_Q means little. Q is 2.85783 for ²H, −25.58 for ¹⁷O, 772 for ¹¹⁵In, 107 for ⁷¹Ga and 122 for ⁶⁷Zn, in mb (Pyykkö, Mol. Phys. 116, 1328, 2018), the last good to 8%. The cores are frozen, so their polarisation is left out. The atoms described are any H, any hydroxyl's O, the nearest metal to any H on metal and, where electrons are trapped, the nearby metal or pair of metals whose spheres gain most s electrons in r²SCAN. Beside an H, those must also match the metals that hold the electrons in our DFT code. If that leaves no O or no metal, the most changed one is added, which is that within 4 Å whose 1s level the defect moves most, up or down. In, Ga and Zn count as bonded to O within 2.65, 2.35 and 2.5 Å, and to H within 2.45, 2.2 and 2.25, and H to O within 1.3.", "film's_making": "The film is modelled by 8 cubic, periodic and stoichiometric cells of 180 atoms, with no surface and no hydrogen of their own. A learned potential cooled each from a melt, at 10 K/ps from 1,900 to 700 K, at no pressure. r²SCAN relaxed the cells to zero pressure, though a cube keeps a shear stress of about 1 GPa, and aged them: it put a vacancy (neutral, and +2) or a proton at each O, or a hydride beside each metal atom, relaxed, undid that and relaxed again, and kept any form that was over 0.04 eV lower with no O–O or metal–metal bond. A wider search can still find lower ones. A sputtered or ALD film isn't made so, and its structure may differ.", "known_errors": "Against PySCF's r²SCAN with all electrons in 11 small molecules, the gradients at In, Ga and Zn were on average 10 to 12% too small with the usual potentials, and 2 to 4% with semicore ones, which free the next s and p shells. With either they were about 4% too small at O, and 3% too large at H. In four cells of amorphous InGaZnO₄, semicore potentials raised In's by 10%, Ga's by 9% and Zn's by 4%. No value here is corrected for that. In five defects' cells with the usual potentials, a cutoff of 600 eV or four k-points moved an element's in r²SCAN by under 1% on average. No larger cell was tried, and no second code has repeated a film.", "lab_check": "Against seven measured couplings of Zn, Ga and O in crystalline oxides and hydroxides, r²SCAN's median miss was 20%, which misses our bar of 15%, LAK's 20% and HSE06's 18%. r²SCAN's were 20 to 26% too small at three Ga, 43% at the one Zn, and up to 17% too large at three O. With semicore potentials, which we tried afterwards, its median miss was 18%. We found none at In or H, or in a film.", "series": "Quadrupole couplings: added H atoms in amorphous In–Ga oxide (In:Ga = 2:1)", "cell": {"name": "cell 3, site 124", "atoms_with_no_defect": "In48 Ga24 O108", "side_Å": 13.19, "film's_density_g/cm³": 6.44}, "charge": "−1", "hydrogen_is": "H on metal", "atoms_within_4_Å_of_the_defect_or_described_below,_by_their_numbers_in_this_cell,_xyz_in_Å": "H 180: 0.00 0.00 0.00; In 34: -0.91 -1.05 1.33; In 29: 1.43 1.22 -0.47; Ga 54: -1.56 0.50 -1.65; O 88: 0.21 0.79 -2.28; O 137: -1.04 0.96 2.15; O 152: -2.45 -0.68 -0.52; O 124: 2.62 -0.41 -0.05; O 106: 0.91 -1.92 1.98; O 119: 0.74 2.83 0.57; O 103: -1.80 2.23 -1.02; O 115: -0.93 -2.90 0.20; In 14: -1.34 2.73 1.02; Ga 67: -1.95 -2.42 -1.21; In 3: 1.01 -1.16 -2.97; Ga 49: 2.70 -1.13 1.71; O 132: -1.04 -1.86 -2.70; O 173: 1.55 -2.72 -1.62; O 165: 2.38 0.45 2.80; In 47: 0.53 1.04 3.52; In 11: 1.07 -3.53 0.39; O 172: -2.85 -1.10 2.19", "about_this_form": ["This form came from a search for H on metal, which usually isn't the lowest at this charge: in r²SCAN a hydroxyl beside a metal–metal bond is often lower."], "nuclei": [{"nucleus": "²H of atom 180", "is": "an H on metal", "neighbours_(and_how_many_O_each_metal_has)": "In at 1.93 Å (5 O), In at 1.94 Å (4 O); nearest O at 2.42 and 2.58 Å", "C_Q_MHz": {"r²SCAN": 0.056, "LAK": 0.058, "HSE06": 0.058}, "η": {"r²SCAN": 0.3, "LAK": 0.29, "HSE06": 0.3}}, {"nucleus": "¹⁷O of atom 137", "is": "the most changed O within 4 Å", "neighbours_(and_how_many_O_each_metal_has)": "In at 2.08 Å (5 O), In at 2.12 Å (5 O), In at 2.18 Å (5 O), In at 2.61 Å (6 O)", "from_the_defect_Å": 2.58, "in_the_perfect_film": "In at 2.16 Å (5 O), In at 2.23 Å (5 O), In at 2.25 Å (5 O), In at 2.30 Å (5 O)", "moved_from_there_Å": 1.11, "in_the_perfect_film_in_r²SCAN": {"C_Q_MHz": -1.96, "η": 0.89}, "C_Q_MHz": {"r²SCAN": 3.68, "LAK": 3.42, "HSE06": 3.87}, "η": {"r²SCAN": 0.66, "LAK": 0.68, "HSE06": 0.65}}, {"nucleus": "¹¹⁵In of atom 34", "is": "the nearest metal to an H on metal", "neighbours": "O at 2.12, 2.12, 2.17, 2.18 and 2.44 Å; H at 1.93 Å; nearest metal Ga at 3.06 Å", "from_the_defect_Å": 1.93, "in_the_perfect_film": "O at 2.06, 2.08, 2.11, 2.16 and 2.47 Å; nearest metal Ga at 3.19 Å", "moved_from_there_Å": 0.31, "in_the_perfect_film_in_r²SCAN": {"C_Q_MHz": 341, "η": 0.7}, "C_Q_MHz": {"r²SCAN": 207, "LAK": 204, "HSE06": 217}, "η": {"r²SCAN": 0.73, "LAK": 0.73, "HSE06": 0.73}}], "other_atoms_within_4_Å": {"columns": "the atom (and its neighbours), its distance from the defect in Å, C_Q in MHz in the perfect film in r²SCAN, the same here in r²SCAN, LAK and HSE06, and η here in r²SCAN", "rows": ["In 29 (4 O and 1 H, was 5 O) 1.94 -356 287 283 301 0.65", "Ga 54 (4 O) 2.32 -10.0 13.1 13.3 13.5 0.97", "O 88 (In3Ga, was In2Ga) 2.42 3.76 -2.60 -2.49 -2.69 0.42", "O 152 (InGa3, was Ga3) 2.60 3.99 3.47 3.29 3.58 0.65", "O 124 (In2Ga) 2.65 3.58 3.93 3.68 4.09 0.53", "O 106 (In3Ga) 2.90 2.22 1.89 1.81 1.95 0.69", "O 119 (In2Ga) 2.98 3.03 4.87 4.48 5.11 0.50", "O 103 (InGa2) 3.04 3.06 3.37 3.14 3.52 0.63", "O 115 (In2Ga) 3.05 4.52 4.10 3.75 4.31 0.47", "In 14 (5 O) 3.21 -162 198 198 207 0.24", "Ga 67 (4 O) 3.33 20.6 24.7 24.8 25.6 0.42", "In 3 (6 O) 3.34 181 169 167 179 0.41", "Ga 49 (6 O) 3.39 -10.5 -10.8 -10.9 -11.1 0.98", "O 132 (In2Ga) 3.44 5.13 4.69 4.40 4.86 0.51", "O 173 (In3) 3.52 4.65 5.25 4.86 5.56 0.37", "O 165 (In2Ga) 3.71 4.12 4.38 4.09 4.57 0.49", "In 47 (5 O) 3.71 104 -150 -148 -157 0.36", "In 11 (6 O) 3.71 -63 -74 -74 -77 0.33", "O 172 (In2Ga) 3.76 4.87 4.26 4.03 4.38 0.34"]}, "run_times": ["r²SCAN ground state, with core levels and field gradients, in VASP, 2 runs (180 to 181 atoms): 428 to 1,109 s each on 16 vCPUs (AMD EPYC).", "LAK ground state, with core levels and field gradients, in VASP (181 atoms): 1,038 s on 16 vCPUs (AMD EPYC).", "HSE06 ground state, with core levels and field gradients, in VASP (181 atoms): 3,074 s on 16 vCPUs (AMD EPYC)."]}